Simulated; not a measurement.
{"formula": "K3(SeO4)F", "space_group": "I4/mcm", "property": "point defect", "of": {"defect": "Sr on K's site", "site": ["K", "8h", 0.1875, 0.6875, 0]}, "method": {"name": "HSE06 supercell at one k-point, with the atoms held where r²SCAN left them after a search in PBEsol, and corrected for its size", "program": "VASP 6.6.1, with our DFT code for the band gap and the permittivities, and pydefect 0.10.1 for the correction"}, "notes": ["This Sr has its usual valence at a charge of +1, so at −1 the last electrons may be trapped on the host's atoms beside it. Only the nearest neighbours are listed, so longer bonds may be left out.", "The remaining notes are on the crystal's structure and ground state.", "The gap in r²SCAN is typically 20 to 30% too narrow, by our tests."], "caution": "Some of these results are doubtful; see the notes after them.", "values": {"host_band_gap_eV": 6.21, "stable_charges": [1, -1], "further_charges_may_be_stable": true, "transition_levels": [{"charges": "+1/-1", "above_valence_band_eV": 5.17, "below_conduction_band_eV": 1.04}]}, "structure": {"cell": {"a": 7.282, "c": 11.429}, "sites": [["K", "4a", 0, 0, 0.25], ["K", "8h", 0.1875, 0.6875, 0], ["Se", "4b", 0, 0.5, 0.25], ["O", "16l", 0.1286, 0.6286, 0.3356], ["F", "4c", 0, 0, 0]], "relaxed_in": "r²SCAN", "starting_structure": "a calculated one from the Materials Project"}, "ground_state": {"method": "r²SCAN", "program": "our DFT code", "energy_above_hull_meV_per_atom": 0, "magnetic_order": "none"}, "notes_on_the_results": {"notes": ["Charges from +1 to −1 were calculated, in a supercell of 72 atoms whose images lie 10.3 Å apart. There, at one mean-value k-point, away from Γ, VASP relaxed 14 defect structures with PBEsol, and then, with r²SCAN, the best at each charge that the defect held. A relaxation stops, often at its first step in the second functional, once it is predicted to gain under 4 meV more in the first or 8 meV in the second, and that gain is counted. One that runs out of steps may have up to 50 meV left. The size correction (after Kumagai and Oba) uses a static permittivity of 6.5 to 8.8 by axis. Of two sites it is on the one that is lowest at a charge of +1, by 0.09 eV in PBEsol. Its other charges were started only there, and on another site its levels may differ.", "VASP then ran HSE06 on three of the defect's structures and on the perfect cell, with the atoms held. Those are the states that were stable in r²SCAN or might become so, and the hybrid hasn't tested any other charge. The valence-band top is the perfect cell's highest level, moved by r²SCAN's step from its k-point to the true top, and the gap of 6.2 eV is HSE06's by our DFT code.", "As the Fermi level rises through the gap, the defect's charge goes from +1 to −1. (+1/−1) lies 5.17 eV above the valence-band top and 1.04 eV below the conduction-band bottom. It takes more than one electron at once, but there the charge 0 lies 0.02 eV higher, so near that a negative U isn't shown.", "Counting from the valence-band top, the study from r²SCAN's energies, in the same gap, has (+1/0) at 3.89 eV; (0/−1) unsettled at 6.13 eV. That study's energy at a charge of 0 isn't plain r²SCAN's, whose self-interaction tends to spread a carrier. The trapped electron's energy is taken from its orbital, as calculated in the same structure without that carrier. Not all of that study's levels are settled.", "At a charge of +1, it has 2 F at 2.43 Å and 6 O at 2.53 to 2.78 Å, where K had 2 F at 2.65 Å and 6 O at 2.67 to 3.00 Å. At a charge of −1, it has 6 O at 2.27 to 2.85 Å and 2 F at 2.55 Å, where K had 2 F at 2.65 Å and 6 O at 2.67 to 3.00 Å, and one O atom has moved 0.8 Å towards the defect's site.", "At a charge of −1, HSE06 leaves a force of 0.7 eV/Å, net of any in the perfect cell, on an atom, so that state might gain up to some tenths of an eV by relaxing. With self-interaction taken out, the study in r²SCAN traps an electron 2.32 eV from the conduction-band bottom, at a charge of 0. Methods can differ by half an eV or more on such a carrier, even on one structure.", "HSE06 often makes so wide a gap too narrow, by a few tenths of an eV or, in the widest, by over 2 eV, so levels may lie further from one edge or both than is given, and one just inside the true gap may be missed."], "on_the_method": {"known_error": "Twenty donors' levels were 0.13 eV from measured ones on average, but the eight deeper than 0.1 eV were 0.3 off and the worst 1.2."}}, "run_times": {"this_property": ["Our DFT code, r²SCAN single point (18 atoms, 32 k-points): 11 s on 4 vCPUs (Intel Xeon).", "Our DFT code, HSE06 single point (18 atoms, 16 k-points): 21 s on 16 vCPUs (Intel Xeon).", "Our DFT code, r²SCAN single point with band energies (18 atoms, 75 k-points, bands at 4 k-points): 14 s on 4 vCPUs (Intel Xeon).", "Our DFT code, r²SCAN DFPT Γ-point phonons, permittivity and Born charges with their ground state (18 atoms, 32 k-points, further k-points of its own for the field's response): 17 s on 16 vCPUs (AMD EPYC).", "pydefect, finite-size charge corrections, 23 runs: 2 to 3 s each on 4 vCPUs, summing to 56 s.", "Its runs, timed or not, include those on the perfect crystal, and the semilocal search for the defect's structures."]}}